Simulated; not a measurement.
{"material": "amorphous Al₀.₇Ca₀.₃O₁.₃₅ on SiGe₃", "family": "amorphous insulators on silicon, germanium and other cubic channels", "design": {"channel": "SiGe3", "host": "Al", "guest": "Ca", "share": 0.3, "nitrogen": 0}, "what": "one periodic stack of amorphous Al₀.₇Ca₀.₃O₁.₃₅ and SiGe₃(001), with two interfaces", "formula": "Al42Ca18Ge64O97Si24", "method": "A stack is periodic, with two abrupt interfaces on SiGe₃(001), and has no native oxide, interlayer, hydrogen or fixed charge. The insulator has just enough extra anions to take the electrons of the faces' cut bonds. The channel is an unstrained, ordered cell of eight atoms, and not a random alloy. The insulator was melted and quenched between the faces by the learned potential PET-MAD, with every mass set to 25 u, under restraints that keep the channel whole, its back bonds free of anions, the anions apart and the film unpolarised. Then r²SCAN relaxed it for up to about eight steps at one k-point, with the channel's inner planes held, and lined up the two sides by the potentials at their atoms. The insulator's edges are medians over 6 cells of the glass alone, which PET-MAD quenched and r²SCAN relaxed. They are from PBE0 with 1/ε∞ of exact exchange, in one snapshot of PET-MAD's zero-point and 300 K vibrations. The channel's edges are HSE06's at r²SCAN's lattice, with the valence edge raised as spin–orbit coupling raises r²SCAN's. The code is our DFT code, but for the channel's lattice and spin–orbit shift and the glass's ε∞, which are VASP's.", "check_against_measurements": {"summary": "This method failed its check, against internal photoemission from one group on 12 channels and photoemission from seven groups on silicon. Between channels, a change in the insulator's conduction edge over the channel's valence edge was 0.68 eV off (root mean square), where 0.5 was allowed and predicting no change gives 0.70. A change of insulator was 0.69 eV off for electrons, against 0.64, and 0.87 for holes, against 0.92. Without silica, both were about twice as far off as predicting no change. Against internal photoemission, the conduction edges of insulators other than silica lay 0.5 eV too low on silicon, on average, and 0.5 eV too high on germanium. Barriers for holes were 0.7 eV too high on average, and Al₂O₃'s and HfO₂'s on silicon 0.9 to 2.3 eV too high. Nine of the alloy channels weren't compared, SiGe among them. The channel's gap, which the barrier for electrons subtracts, is unchecked, as are the density, the permittivity and the bonds.", "properties": {}}, "caveats": ["The potential feels no long-range field, and it sets where the ions near the interface end up, and so the interface's dipole. Melting eight pairs again in r²SCAN moved their mean barriers by up to 0.7 eV, and the standard errors leave that out.", "A stack has a gap if r²SCAN gives it over 0.3 eV at its one k-point. The others are averaged in, and the mean is unsound if they are the majority.", "By our own rule, a cell is partly crystallised if its cations' strongest Bragg peak is over half a perfect crystal's. Glassy ones have 0.15 to 0.4 of it, and some lie between.", "The hybrid's gaps of these glasses can miss those of real films by about 2 eV either way. Silica's is 9.9 eV against a measured 8.9 (Afanas'ev and Stesmans, 2000)."], "this_stack": {"electron_barrier_ev": 2.743, "hole_barrier_ev": 3.306, "r2scan_gap_at_one_k_point_ev": 0.421}, "mean_of_all_stacks": {"electron_barrier_ev": 2.536, "hole_barrier_ev": 3.516, "percent_with_a_gap": 80.0}, "partly_crystallised": false, "strongest_bragg_peak_of_the_cations": 0.26, "mean_atom_of_the_channel_faces": {"bonds_to_insulator_anions": 2.0, "bonds_to_insulator_cations": 0.125, "bonds_along_the_face": 0.0, "share_with_under_four_bonds": 0.062}, "largest_force_left_ev_angstrom": 0.036, "quench_ps": 13.8, "structure_from_learned_potential": {"lattice_angstrom": [[11.229, 0.0, 0.0], [0.0, 11.229, 0.0], [0.0, 0.0, 33.235]], "sites_fractional": [["Ge", 0.0359, 0.0135, 0.4223], ["Ge", 0.2357, 0.251, 0.4147], ["Ge", 0.9922, 0.5021, 0.4223], ["Ge", 0.3172, 0.7717, 0.4412], ["Ge", 0.4911, 0.0104, 0.4178], ["Ge", 0.7859, 0.278, 0.4268], ["Ge", 0.5371, 0.5158, 0.415], ["Ge", 0.7371, 0.7415, 0.4125], ["Ge", 0.3708, 0.13, 0.3744], ["Ge", 0.3757, 0.6298, 0.3834], ["Ge", 0.8841, 0.1266, 0.383], ["Ge", 0.8801, 0.6263, 0.3757], ["Si", 0.1208, 0.3894, 0.3771], ["Si", 0.1517, 0.8674, 0.3848], ["Si", 0.6465, 0.3715, 0.3781], ["Si", 0.6261, 0.8895, 0.3772], ["Si", 0.2464, 0.9965, 0.3378], ["Si", 0.2528, 0.5059, 0.339], ["Si", 0.7564, 0.007, 0.339], ["Si", 0.7547, 0.5009, 0.3363], ["Ge", 0.0017, 0.2536, 0.338], ["Ge", 0.0119, 0.7604, 0.3397], ["Ge", 0.5075, 0.2561, 0.3379], ["Ge", 0.501, 0.7557, 0.3387], ["Ge", 0.1264, 0.1236, 0.2956], ["Ge", 0.3736, 0.3764, 0.2956], ["Ge", 0.1264, 0.6236, 0.2956], ["Ge", 0.3736, 0.8764, 0.2956], ["Ge", 0.6264, 0.1236, 0.2956], ["Ge", 0.8736, 0.3764, 0.2956], ["Ge", 0.6264, 0.6236, 0.2956], ["Ge", 0.8736, 0.8764, 0.2956], ["Ge", 0.0014, 0.9986, 0.2525], ["Ge", 0.2486, 0.2514, 0.2525], ["Ge", 0.0014, 0.4986, 0.2525], ["Ge", 0.2486, 0.7514, 0.2525], ["Ge", 0.5014, 0.9986, 0.2525], ["Ge", 0.7486, 0.2514, 0.2525], ["Ge", 0.5014, 0.4986, 0.2525], ["Ge", 0.7486, 0.7514, 0.2525], ["Ge", 0.3736, 0.1236, 0.2102], ["Ge", 0.3736, 0.6236, 0.2102], ["Ge", 0.8736, 0.1236, 0.2102], ["Ge", 0.8736, 0.6236, 0.2102], ["Si", 0.1264, 0.3764, 0.2102], ["Si", 0.1264, 0.8764, 0.2102], ["Si", 0.6264, 0.3764, 0.2102], ["Si", 0.6264, 0.8764, 0.2102], ["Si", 0.2486, 0.9986, 0.1689], ["Si", 0.2486, 0.4986, 0.1689], ["Si", 0.7486, 0.9986, 0.1689], ["Si", 0.7486, 0.4986, 0.1689], ["Ge", 0.0014, 0.2514, 0.1689], ["Ge", 0.0014, 0.7514, 0.1689], ["Ge", 0.5014, 0.2514, 0.1689], ["Ge", 0.5014, 0.7514, 0.1689], ["Ge", 0.1264, 0.1236, 0.1267], ["Ge", 0.3736, 0.3764, 0.1267], ["Ge", 0.1264, 0.6236, 0.1267], ["Ge", 0.3736, 0.8764, 0.1267], ["Ge", 0.6264, 0.1236, 0.1267], ["Ge", 0.8736, 0.3764, 0.1267], ["Ge", 0.6264, 0.6236, 0.1267], ["Ge", 0.8736, 0.8764, 0.1267], ["Ge", 0.9961, 0.0033, 0.0822], ["Ge", 0.2518, 0.2536, 0.0836], ["Ge", 0.9954, 0.503, 0.0833], ["Ge", 0.2496, 0.7557, 0.084], ["Ge", 0.4989, 0.9999, 0.0829], ["Ge", 0.752, 0.2526, 0.0815], ["Ge", 0.5003, 0.4982, 0.0819], ["Ge", 0.7526, 0.7519, 0.0828], ["Ge", 0.3745, 0.1277, 0.0399], ["Ge", 0.3698, 0.628, 0.0417], ["Ge", 0.8759, 0.1299, 0.0362], ["Ge", 0.8753, 0.6286, 0.0383], ["Si", 0.1319, 0.3885, 0.0448], ["Si", 0.1316, 0.8862, 0.0431], ["Si", 0.6342, 0.3824, 0.0392], ["Si", 0.6303, 0.88, 0.0424], ["Si", 0.229, 0.0233, 0.9997], ["Si", 0.2202, 0.5337, 0.0014], ["Si", 0.7194, 0.0248, 0.9998], ["Si", 0.7354, 0.5251, 0.9959], ["Ge", 0.0373, 0.248, 0.0003], ["Ge", 0.0216, 0.7522, 0.0005], ["Ge", 0.5135, 0.2466, 0.9982], ["Ge", 0.5232, 0.7334, 0.0029], ["O", 0.2318, 0.7833, 0.6012], ["Al", 0.1812, 0.1787, 0.4909], ["O", 0.4418, 0.9243, 0.7047], ["O", 0.388, 0.3863, 0.6759], ["Al", 0.3325, 0.4577, 0.9181], ["O", 0.9871, 0.9675, 0.8162], ["O", 0.4307, 0.2406, 0.8364], ["O", 0.8433, 0.69, 0.7419], ["O", 0.627, 0.6401, 0.4327], ["Al", 0.8758, 0.0666, 0.7167], ["O", 0.6826, 0.942, 0.5213], ["O", 0.4229, 0.849, 0.8846], ["O", 0.0767, 0.2154, 0.8776], ["O", 0.035, 0.3364, 0.9573], ["Al", 0.787, 0.9194, 0.5637], ["O", 0.8673, 0.1959, 0.8233], ["O", 0.6161, 0.1415, 0.8906], ["Al", 0.8642, 0.0382, 0.8382], ["O", 0.8347, 0.0666, 0.5735], ["O", 0.4066, 0.8408, 0.5517], ["O", 0.8756, 0.8222, 0.5337], ["O", 0.6286, 0.6196, 0.9886], ["Ca", 0.147, 0.4339, 0.5091], ["Al", 0.4819, 0.2248, 0.8866], ["O", 0.3854, 0.1058, 0.902], ["O", 0.7235, 0.0285, 0.8144], ["O", 0.1473, 0.1277, 0.4385], ["O", 0.999, 0.4893, 0.7465], ["O", 0.991, 0.9813, 0.4712], ["Al", 0.0786, 0.3433, 0.9082], ["Al", 0.3507, 0.2205, 0.5562], ["O", 0.0526, 0.5687, 0.4653], ["Ca", 0.643, 0.131, 0.5934], ["O", 0.189, 0.124, 0.7887], ["O", 0.7428, 0.2364, 0.4751], ["O", 0.712, 0.7647, 0.6776], ["Al", 0.112, 0.2382, 0.7653], ["Ca", 0.3592, 0.0447, 0.7546], ["Al", 0.4276, 0.2616, 0.7026], ["O", 0.179, 0.5367, 0.687], ["O", 0.2882, 0.234, 0.6041], ["O", 0.5027, 0.1811, 0.5488], ["O", 0.8164, 0.532, 0.6173], ["Ca", 0.5551, 0.994, 0.8482], ["O", 0.3933, 0.9622, 0.8133], ["Ca", 0.1612, 0.5216, 0.827], ["O", 0.267, 0.6077, 0.5431], ["Al", 0.7477, 0.8103, 0.5016], ["O", 0.523, 0.4589, 0.8323], ["Al", 0.3807, 0.4998, 0.5597], ["Al", 0.392, 0.5684, 0.7435], ["O", 0.1141, 0.0941, 0.6428], ["O", 0.611, 0.652, 0.886], ["Ca", 0.1992, 0.3837, 0.6438], ["Al", 0.1202, 0.6769, 0.692], ["Al", 0.7091, 0.2293, 0.6814], ["O", 0.2929, 0.4611, 0.9681], ["Al", 0.445, 0.5144, 0.6532], ["O", 0.0047, 0.1183, 0.7453], ["O", 0.1774, 0.919, 0.753], ["Ca", 0.6713, 0.6341, 0.5807], ["O", 0.6073, 0.9989, 0.6436], ["O", 0.4397, 0.6172, 0.6933], ["Ca", 0.2501, 0.1468, 0.8512], ["Al", 0.2201, 0.771, 0.766], ["O", 0.8544, 0.0289, 0.8908], ["Al", 0.1494, 0.4673, 0.733], ["Al", 0.6766, 0.426, 0.8238], ["O", 0.2609, 0.509, 0.767], ["Ca", 0.4756, 0.9966, 0.5136], ["Ca", 0.5425, 0.2772, 0.4895], ["O", 0.9759, 0.6804, 0.6681], ["O", 0.466, 0.3712, 0.9086], ["O", 0.4203, 0.6938, 0.4816], ["Al", 0.3293, 0.9648, 0.9133], ["Ca", 0.8902, 0.1254, 0.5078], ["O", 0.7032, 0.4328, 0.8779], ["O", 0.487, 0.7858, 0.9555], ["O", 0.8935, 0.3889, 0.44], ["O", 0.9916, 0.3886, 0.6474], ["O", 0.1278, 0.6351, 0.9843], ["Al", 0.9593, 0.6252, 0.7689], ["O", 0.7583, 0.1483, 0.7397], ["Ca", 0.6842, 0.5552, 0.7362], ["Al", 0.736, 0.1698, 0.7907], ["O", 0.2819, 0.951, 0.9623], ["O", 0.5162, 0.5462, 0.5434], ["Al", 0.7172, 0.4307, 0.6404], ["Al", 0.9797, 0.286, 0.8433], ["O", 0.4209, 0.2449, 0.7547], ["Al", 0.8701, 0.8959, 0.9242], ["Al", 0.8113, 0.3852, 0.9147], ["Al", 0.216, 0.6348, 0.5948], ["O", 0.4039, 0.587, 0.9009], ["O", 0.6447, 0.2915, 0.7986], ["O", 0.3678, 0.0008, 0.624], ["O", 0.5233, 0.4682, 0.4658], ["Al", 0.4745, 0.0371, 0.669], ["O", 0.5841, 0.5058, 0.6312], ["O", 0.0932, 0.6993, 0.745], ["O", 0.8026, 0.2463, 0.9346], ["O", 0.7353, 0.3894, 0.6936], ["O", 0.0586, 0.2442, 0.5133], ["O", 0.2289, 0.7536, 0.8197], ["O", 0.2169, 0.9383, 0.8759], ["Al", 0.3698, 0.8538, 0.6037], ["O", 0.1367, 0.1276, 0.986], ["O", 0.0865, 0.5571, 0.6], ["O", 0.2197, 0.7904, 0.4845], ["O", 0.2323, 0.7824, 0.683], ["O", 0.8159, 0.7981, 0.454], ["O", 0.2018, 0.4271, 0.8911], ["O", 0.5295, 0.105, 0.4566], ["O", 0.3615, 0.7275, 0.7491], ["O", 0.7191, 0.2787, 0.6273], ["Al", 0.3927, 0.7757, 0.6931], ["Al", 0.0808, 0.0139, 0.7779], ["O", 0.2607, 0.3018, 0.4643], ["Al", 0.6291, 0.8442, 0.6423], ["O", 0.6197, 0.124, 0.9888], ["O", 0.5053, 0.4706, 0.7574], ["O", 0.5575, 0.1838, 0.6852], ["Al", 0.7452, 0.1172, 0.918], ["O", 0.9127, 0.9188, 0.7044], ["O", 0.8564, 0.1608, 0.6754], ["O", 0.4021, 0.9067, 0.4466], ["Al", 0.8553, 0.7692, 0.6967], ["Ca", 0.0121, 0.7794, 0.4864], ["Ca", 0.9474, 0.1905, 0.6175], ["O", 0.7576, 0.9827, 0.9535], ["O", 0.9934, 0.6407, 0.8207], ["O", 0.3279, 0.3692, 0.5395], ["O", 0.3402, 0.1363, 0.6839], ["O", 0.9429, 0.3993, 0.8817], ["O", 0.7652, 0.5255, 0.7994], ["O", 0.3389, 0.5347, 0.6115], ["Al", 0.4873, 0.7199, 0.9083], ["Al", 0.5444, 0.5033, 0.8824], ["O", 0.7082, 0.8288, 0.597], ["O", 0.795, 0.4877, 0.9542], ["O", 0.2872, 0.1165, 0.5219], ["Al", 0.4827, 0.3371, 0.7936], ["Al", 0.3168, 0.8633, 0.8426], ["Ca", 0.8088, 0.6288, 0.8582], ["Al", 0.9653, 0.5401, 0.6326], ["Ca", 0.1106, 0.942, 0.6837], ["Al", 0.5481, 0.6045, 0.4946], ["O", 0.1432, 0.3144, 0.7219], ["O", 0.8757, 0.7946, 0.8859], ["O", 0.6717, 0.6815, 0.512], ["O", 0.0729, 0.3349, 0.8048], ["Al", 0.265, 0.1156, 0.6359], ["O", 0.9687, 0.8423, 0.9609], ["Ca", 0.9316, 0.3407, 0.7075], ["Al", 0.3255, 0.742, 0.5218], ["Ca", 0.0501, 0.8107, 0.8538], ["O", 0.4738, 0.7877, 0.6388]]}, "structure_after_r2scan": {"lattice_angstrom": [[11.229, 0.0, 0.0], [0.0, 11.229, 0.0], [0.0, 0.0, 33.235]], "sites_fractional": [["Ge", 0.03, 0.0021, 0.4208], ["Ge", 0.2276, 0.242, 0.416], ["Ge", 0.9859, 0.4933, 0.4223], ["Ge", 0.3118, 0.7545, 0.4401], ["Ge", 0.485, 0.9979, 0.4192], ["Ge", 0.7835, 0.2683, 0.4262], ["Ge", 0.5365, 0.5051, 0.4149], ["Ge", 0.7314, 0.7333, 0.4122], ["Ge", 0.3685, 0.1243, 0.3763], ["Ge", 0.3753, 0.6174, 0.3836], ["Ge", 0.8813, 0.119, 0.3827], ["Ge", 0.8773, 0.6219, 0.3758], ["Si", 0.1182, 0.3831, 0.3779], ["Si", 0.15, 0.8611, 0.3839], ["Si", 0.646, 0.3655, 0.3778], ["Si", 0.6241, 0.8847, 0.3781], ["Si", 0.2437, 0.9945, 0.3375], ["Si", 0.2481, 0.501, 0.3387], ["Si", 0.752, 0.0028, 0.3383], ["Si", 0.7525, 0.4975, 0.3359], ["Ge", 0.9986, 0.2499, 0.3379], ["Ge", 0.0096, 0.7571, 0.339], ["Ge", 0.5041, 0.2517, 0.338], ["Ge", 0.4978, 0.7517, 0.3392], ["Ge", 0.1264, 0.1236, 0.2956], ["Ge", 0.3736, 0.3764, 0.2956], ["Ge", 0.1264, 0.6236, 0.2956], ["Ge", 0.3736, 0.8764, 0.2956], ["Ge", 0.6264, 0.1236, 0.2956], ["Ge", 0.8736, 0.3764, 0.2956], ["Ge", 0.6264, 0.6236, 0.2956], ["Ge", 0.8736, 0.8764, 0.2956], ["Ge", 0.0014, 0.9986, 0.2525], ["Ge", 0.2486, 0.2514, 0.2525], ["Ge", 0.0014, 0.4986, 0.2525], ["Ge", 0.2486, 0.7514, 0.2525], ["Ge", 0.5014, 0.9986, 0.2525], ["Ge", 0.7486, 0.2514, 0.2525], ["Ge", 0.5014, 0.4986, 0.2525], ["Ge", 0.7486, 0.7514, 0.2525], ["Ge", 0.3736, 0.1236, 0.2102], ["Ge", 0.3736, 0.6236, 0.2102], ["Ge", 0.8736, 0.1236, 0.2102], ["Ge", 0.8736, 0.6236, 0.2102], ["Si", 0.1264, 0.3764, 0.2102], ["Si", 0.1264, 0.8764, 0.2102], ["Si", 0.6264, 0.3764, 0.2102], ["Si", 0.6264, 0.8764, 0.2102], ["Si", 0.2486, 0.9986, 0.1689], ["Si", 0.2486, 0.4986, 0.1689], ["Si", 0.7486, 0.9986, 0.1689], ["Si", 0.7486, 0.4986, 0.1689], ["Ge", 0.0014, 0.2514, 0.1689], ["Ge", 0.0014, 0.7514, 0.1689], ["Ge", 0.5014, 0.2514, 0.1689], ["Ge", 0.5014, 0.7514, 0.1689], ["Ge", 0.1264, 0.1236, 0.1267], ["Ge", 0.3736, 0.3764, 0.1267], ["Ge", 0.1264, 0.6236, 0.1267], ["Ge", 0.3736, 0.8764, 0.1267], ["Ge", 0.6264, 0.1236, 0.1267], ["Ge", 0.8736, 0.3764, 0.1267], ["Ge", 0.6264, 0.6236, 0.1267], ["Ge", 0.8736, 0.8764, 0.1267], ["Ge", 0.9969, 0.9995, 0.083], ["Ge", 0.2507, 0.2525, 0.0843], ["Ge", 0.9966, 0.4993, 0.0837], ["Ge", 0.2527, 0.751, 0.0841], ["Ge", 0.5022, 0.9955, 0.0833], ["Ge", 0.7551, 0.2463, 0.0821], ["Ge", 0.4999, 0.4976, 0.0827], ["Ge", 0.754, 0.7474, 0.0829], ["Ge", 0.3603, 0.1127, 0.0412], ["Ge", 0.3679, 0.6199, 0.0404], ["Ge", 0.8742, 0.1196, 0.0358], ["Ge", 0.8734, 0.6195, 0.0377], ["Si", 0.1269, 0.3796, 0.0445], ["Si", 0.1262, 0.8752, 0.0441], ["Si", 0.6377, 0.3831, 0.0409], ["Si", 0.6264, 0.8691, 0.0419], ["Si", 0.2184, 0.0061, 0.9992], ["Si", 0.2157, 0.522, 0.0015], ["Si", 0.7177, 0.0122, 0.0009], ["Si", 0.7348, 0.5168, 0.9944], ["Ge", 0.0339, 0.2351, 0.0013], ["Ge", 0.0193, 0.7415, 0.0008], ["Ge", 0.5245, 0.2228, 0.0141], ["Ge", 0.5205, 0.7235, 0.0014], ["O", 0.2099, 0.7601, 0.6042], ["Al", 0.165, 0.1624, 0.4911], ["O", 0.4192, 0.8883, 0.7054], ["O", 0.3683, 0.3524, 0.676], ["Al", 0.3181, 0.4297, 0.9183], ["O", 0.9656, 0.9259, 0.8161], ["O", 0.4163, 0.2066, 0.8368], ["O", 0.8239, 0.6543, 0.7428], ["O", 0.618, 0.6349, 0.4308], ["Al", 0.8541, 0.0305, 0.716], ["O", 0.6608, 0.9097, 0.5236], ["O", 0.4069, 0.8181, 0.8832], ["O", 0.063, 0.1817, 0.8788], ["O", 0.0229, 0.3177, 0.9574], ["Al", 0.7687, 0.8917, 0.5652], ["O", 0.8522, 0.1599, 0.823], ["O", 0.602, 0.1148, 0.8906], ["Al", 0.8451, 0.0017, 0.8373], ["O", 0.814, 0.0397, 0.5741], ["O", 0.3852, 0.8157, 0.5523], ["O", 0.8619, 0.8009, 0.5346], ["O", 0.6287, 0.6115, 0.9872], ["Ca", 0.1224, 0.4146, 0.5105], ["Al", 0.4663, 0.1953, 0.8871], ["O", 0.3722, 0.0729, 0.9013], ["O", 0.7039, 0.9958, 0.8139], ["O", 0.1395, 0.1156, 0.4378], ["O", 0.978, 0.4494, 0.7487], ["O", 0.9821, 0.9668, 0.4693], ["Al", 0.0655, 0.3119, 0.9081], ["Al", 0.3322, 0.197, 0.557], ["O", 0.0416, 0.5573, 0.4664], ["Ca", 0.6201, 0.0981, 0.5952], ["O", 0.1634, 0.0831, 0.7892], ["O", 0.7378, 0.2209, 0.4739], ["O", 0.69, 0.7256, 0.6788], ["Al", 0.0866, 0.198, 0.7662], ["Ca", 0.3311, 0.0104, 0.7534], ["Al", 0.407, 0.2278, 0.7033], ["O", 0.1547, 0.4954, 0.6889], ["O", 0.2689, 0.2004, 0.6051], ["O", 0.4852, 0.1605, 0.5497], ["O", 0.7964, 0.4976, 0.6187], ["Ca", 0.5294, 0.9748, 0.8461], ["O", 0.3659, 0.9348, 0.8134], ["Ca", 0.1398, 0.486, 0.8272], ["O", 0.2492, 0.5874, 0.5445], ["Al", 0.7325, 0.7813, 0.5035], ["O", 0.509, 0.4239, 0.8333], ["Al", 0.3594, 0.4762, 0.5614], ["Al", 0.3718, 0.5327, 0.7448], ["O", 0.0952, 0.0549, 0.6421], ["O", 0.597, 0.6203, 0.8857], ["Ca", 0.1813, 0.3534, 0.6423], ["Al", 0.0983, 0.6355, 0.6947], ["Al", 0.689, 0.1937, 0.6827], ["O", 0.2833, 0.4435, 0.9686], ["Al", 0.4251, 0.482, 0.6542], ["O", 0.9784, 0.081, 0.7465], ["O", 0.153, 0.8805, 0.751], ["Ca", 0.6527, 0.6025, 0.583], ["O", 0.5897, 0.9635, 0.6459], ["O", 0.4211, 0.5827, 0.6947], ["Ca", 0.2347, 0.111, 0.8503], ["Al", 0.1979, 0.7356, 0.7663], ["O", 0.8385, 0.9999, 0.89], ["Al", 0.129, 0.4257, 0.735], ["Al", 0.6624, 0.3929, 0.8244], ["O", 0.2424, 0.4693, 0.768], ["Ca", 0.4558, 0.975, 0.5144], ["Ca", 0.543, 0.2588, 0.4919], ["O", 0.9559, 0.6448, 0.6694], ["O", 0.4507, 0.34, 0.9101], ["O", 0.4094, 0.6698, 0.4823], ["Al", 0.3159, 0.9326, 0.9134], ["Ca", 0.8754, 0.101, 0.5079], ["O", 0.6894, 0.4024, 0.8786], ["O", 0.479, 0.7659, 0.9532], ["O", 0.8895, 0.3789, 0.4403], ["O", 0.974, 0.3538, 0.6461], ["O", 0.1257, 0.6255, 0.984], ["Al", 0.935, 0.5851, 0.771], ["O", 0.735, 0.113, 0.7387], ["Ca", 0.6639, 0.5227, 0.7367], ["Al", 0.72, 0.1367, 0.79], ["O", 0.2741, 0.9299, 0.9634], ["O", 0.4965, 0.5167, 0.5445], ["Al", 0.696, 0.3964, 0.6416], ["Al", 0.9645, 0.2488, 0.8442], ["O", 0.402, 0.2104, 0.7555], ["Al", 0.8577, 0.8731, 0.9249], ["Al", 0.7999, 0.3588, 0.9149], ["Al", 0.1956, 0.6117, 0.5963], ["O", 0.3909, 0.5575, 0.901], ["O", 0.6301, 0.2591, 0.7987], ["O", 0.3527, 0.9704, 0.6248], ["O", 0.5234, 0.4504, 0.4651], ["Al", 0.4553, 0.0027, 0.6704], ["O", 0.5634, 0.4721, 0.6318], ["O", 0.0725, 0.6576, 0.7474], ["O", 0.7897, 0.22, 0.935], ["O", 0.7159, 0.355, 0.6945], ["O", 0.0399, 0.222, 0.5137], ["O", 0.2073, 0.7224, 0.8202], ["O", 0.1996, 0.9042, 0.8778], ["Al", 0.3518, 0.8239, 0.6045], ["O", 0.1335, 0.1155, 0.9855], ["O", 0.0679, 0.5298, 0.6009], ["O", 0.2105, 0.7702, 0.4824], ["O", 0.2117, 0.7382, 0.6846], ["O", 0.8032, 0.7801, 0.4564], ["O", 0.1886, 0.396, 0.8913], ["O", 0.5179, 0.088, 0.4598], ["O", 0.3404, 0.691, 0.7507], ["O", 0.6972, 0.245, 0.6284], ["Al", 0.3714, 0.7395, 0.6946], ["Al", 0.0568, 0.9727, 0.7768], ["O", 0.2411, 0.2912, 0.4663], ["Al", 0.6105, 0.8094, 0.6437], ["O", 0.6145, 0.1123, 0.9908], ["O", 0.4869, 0.4367, 0.7584], ["O", 0.5365, 0.1497, 0.6857], ["Al", 0.7333, 0.0926, 0.9165], ["O", 0.8904, 0.8825, 0.7034], ["O", 0.8375, 0.1266, 0.6752], ["O", 0.3992, 0.8872, 0.4465], ["Al", 0.8337, 0.7325, 0.6977], ["Ca", 0.9997, 0.7663, 0.4861], ["Ca", 0.9302, 0.1559, 0.6176], ["O", 0.7486, 0.9657, 0.9547], ["O", 0.9724, 0.606, 0.8224], ["O", 0.3002, 0.3466, 0.5432], ["O", 0.3196, 0.1023, 0.6849], ["O", 0.9297, 0.3656, 0.8814], ["O", 0.7496, 0.4936, 0.7999], ["O", 0.3185, 0.51, 0.6131], ["Al", 0.4745, 0.6914, 0.9072], ["Al", 0.5302, 0.4721, 0.883], ["O", 0.6941, 0.7971, 0.5988], ["O", 0.7881, 0.4677, 0.9531], ["O", 0.2704, 0.0959, 0.5214], ["Al", 0.4664, 0.3036, 0.7938], ["Al", 0.2964, 0.831, 0.8428], ["Ca", 0.7895, 0.6012, 0.8591], ["Al", 0.946, 0.5062, 0.633], ["Ca", 0.0855, 0.8924, 0.6773], ["Al", 0.5333, 0.5796, 0.4971], ["O", 0.1208, 0.2736, 0.723], ["O", 0.8582, 0.7646, 0.8888], ["O", 0.6612, 0.6493, 0.5141], ["O", 0.0577, 0.2973, 0.8059], ["Al", 0.2458, 0.0817, 0.6368], ["O", 0.9627, 0.829, 0.9611], ["Ca", 0.9137, 0.3056, 0.7065], ["Al", 0.3098, 0.7171, 0.5208], ["Ca", 0.0324, 0.7743, 0.8559], ["O", 0.4555, 0.7536, 0.6386]]}, "definitions": "The barrier for holes is the channel's valence edge less the insulator's, and that for electrons is the insulator's conduction edge less the channel's. By our own rule, the glass's valence edge passes over one filled level for every 20 anions, which in oxides usually puts it 0.2 to 0.7 eV under the highest, and with nitrogen can put it further. Its conduction edge passes over up to as many empty levels that are spread over fewer than ten atoms.", "run_times": ["r²SCAN and HSE06 on the channel's crystal in our DFT code (8 atoms): 227 s on 16 vCPUs (AMD EPYC).", "melt, quench and vibrations of the glass with PET-MAD, 6 runs (120 atoms): 1,281 to 2,503 s each on 4 vCPUs (AMD EPYC, Intel Xeon).", "r²SCAN relaxation of the glass in our DFT code, 6 runs (120 atoms): 113 to 518 s each on 16 vCPUs (AMD EPYC, Intel Xeon).", "levels of the glass in our DFT code, once with HSE06 and twice with dielectric-dependent PBE0, 6 runs (120 atoms): 210 to 281 s each on 16 vCPUs (AMD EPYC).", "melt and quench of the insulator on the channel with PET-MAD, 10 runs (245 atoms): 531 to 1,505 s each on 16 vCPUs (AMD EPYC, Intel Xeon).", "r²SCAN relaxation of the stack in our DFT code, 10 runs (245 atoms): 160 to 1,078 s each on 16 vCPUs (AMD EPYC, Intel Xeon)."]}